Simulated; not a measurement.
{"property": "hyperfine couplings of a paramagnetic defect, as ESR and ENDOR would see them", "host": "wurtzite GaN", "formula": "GaN", "defect": "Li on a site of Ga next to S on a site of N", "symbol": "Li_Ga–S_N", "charge": 0, "spin_S": "1/2", "method": "Every coupling is calculated by DFT, and not measured, in the plane-wave PAW program VASP 6.6.1 (a patched build), with the tensors as in Szász, Hornos, Marsman and Gali (Phys. Rev. B 88, 075202). Each is under its method's name: the screened hybrid HSE06; DD-PBE0, an unscreened hybrid with a share of 1/ε∞ = 0.184 of exact exchange (with ε∞ from r²SCAN in our DFT code); the meta-GGA r²SCAN; or the GGA PBEsol. With less exact exchange a trapped carrier tends to spread further. The cell has 156 sites, on r²SCAN's lattice from our DFT code, with the Γ point alone, a cutoff of 435 eV and the PAW files Ga_d_GW, Li_sv_GW, N and S_GW. The starting structure and the spin came from an earlier search over sites, shapes and spins, in r²SCAN and HSE06 in our DFT code. HSE06 relaxed it at that spin, aiming at forces under 0.05 eV/Å. Each method was then made self-consistent at that one structure and spin, from HSE06's orbitals. To show the one k-point's error, which is probably smaller in the hybrids, PBEsol was also run on a 2×2×2 Monkhorst–Pack mesh. The contact term includes VASP's perturbative term for the core's polarisation at N, which VASP finds with a GGA's potential in every method. It leaves out the frozen core's polarisation at Ga and S. The calculation is scalar-relativistic, with no spin–orbit coupling, and so has no g shift and no orbital term. It has no vibrations either. Nuclear spins, moments and abundances are from EasySpin's table, after Stone (IAEA INDC(NDS)-0658 and 0650).", "lab_check": "For nuclei other than transition-metal guests' own, the method passed its check against 73 measured couplings of 45 centres: HSE06's median error in a coupling's size was 7%, with 65 within 30%. DD-PBE0's was 7%, r²SCAN's 10% and PBEsol's 19%. HSE06's median error in 16 measured quadrupole couplings' sizes was 8%, and 58 of 71 centres had the point group of their source's model. Signs weren't checked, and many of the measured values were read from abstracts or from others' tables. Another 8 measured centres have no finished calculation.", "known_error": "In tests in HSE06 on a few centres, the largest coupling of the atom with the most spin changed by up to 7% in a cell twice as large (5 centres, in SiC, AlN, Si₃N₄ and HfO₂), by up to 3% with a higher cutoff and finer grids (9 centres), and by under 1% when relaxed further (10). In the first two of those tests, weaker couplings changed by up to 11% and 6%. All of those were at the Γ point. For five more centres in smaller cells of InGaZnO₄, In₂O₃ and ZnO, three of them at a mean-value point, the higher cutoff and finer grids changed none by over 4%. In narrower gaps the spin reaches further, and the errors are larger: for Se⁺ in Si, in PBEsol, 512 sites on a mesh changed the nearest Si's coupling by about 20%, and a weaker one by over a factor of two. Each PAW file was tested on a few small radicals or free ions, against all-electron X2C in PySCF in the same functional, with the coupling's operator by our own code. Each isotope below has VASP's error in a for the worst test with s-like spin, and for the worst with pure p or d spin, whose a comes from polarisation alone, where there was such a test. Those errors are percentages of the all-electron HSE06 value, and a positive one lies on the side away from zero. With p or d spin, much of r²SCAN's and PBEsol's difference from HSE06 in a is this error in the core's treatment, so b and the atoms' spins compare the functionals more fairly. The field gradients weren't tested in that way. Quadrupole couplings of B, Zn, Ga, Ge and In may be somewhat off. Searching 61 defects again, with three times the random moves, found a lower state at 7 of their 183 stable charges (4%).", "definitions": "Couplings are for H = S·A·I, with the state's whole spin S, and include the sign of the isotope's magnetic moment. The isotropic part a is the contact term. The axial part b is half of the dipolar principal value of largest size, so an axial tensor has a + 2b along its axis and a − b across it. At g = 2, 28.0 MHz splits a line by 1 mT. Vzz is the electric field gradient's principal value of largest size, and η is |Vxx − Vyy|/|Vzz|. In the methods other than HSE06, b and Vzz are from the principal values whose axes lie nearest to HSE06's. An atom's spin is the net spin, in electrons, of all the space that is nearer to it than to any other atom, so a vacancy's is shared among its neighbours. The parts by angular momentum are those within its PAW sphere, which misses much of a diffuse orbital and can take in some of a neighbour's. Places are in Å from the defect's middle. They and the axes are in the Cartesian frame of the primitive cell below. A small v is a vacancy.", "notes": ["The quadrupole coupling of Li may be somewhat too large. "], "structure_in_HSE06": {"in_words": "One Li lies 0.52 Å from a 4-fold site of Ga, with 3 N at 1.91 to 2.23 Å and 1 S at 2.25 Å. One S lies on a 4-fold site of N, with 3 Ga at 2.23 to 2.25 Å and 1 Li at 2.25 Å. Those two atoms are 2.25 Å apart.", "atoms_as_element_x_y_z_spin": ["Li 0.08 0.05 -1.12 0.03", "S -0.08 -0.05 1.12 0.03", "N 1.66 -1.02 -1.33 0.01", "N -0.05 1.94 -1.33 0.01", "Ga -1.84 -1.06 2.05 0.00", "N -1.84 -1.06 -1.33 0.78", "Ga -0.05 2.02 2.02 0.00", "Ga 1.72 -1.05 2.02 0.00", "N -0.03 -0.01 -3.83 0.01"]}, "spin_on_all_atoms_by_element": {"HSE06": {"Ga": -0.01, "Li": 0.03, "N": 0.95, "S": 0.03}, "DD-PBE0": {"Ga": -0.01, "Li": 0.03, "N": 0.95, "S": 0.03}, "r²SCAN": {"Ga": -0.02, "Li": 0.02, "N": 0.96, "S": 0.03}, "PBEsol": {"Ga": 0.01, "Li": 0.02, "N": 0.94, "S": 0.03}, "PBEsol on the mesh": {"Ga": 0.01, "Li": 0.02, "N": 0.94, "S": 0.03}}, "isotopes": {"³³S": {"I": "3/2", "γ/2π_MHz/T": 3.272, "Q_barn": -0.0678, "natural_abundance_percent": 0.76, "tests_on_radicals": {"with s-like spin": {"all_electron_a_in_HSE06_MHz": 230, "VASP's_error_percent": {"HSE06": 1, "r²SCAN": -3, "PBEsol": 3}}, "with pure p spin": {"all_electron_a_in_HSE06_MHz": 34.3, "VASP's_error_percent": {"HSE06": -1, "r²SCAN": -18, "PBEsol": 18}}, "VASP's_error_in_b_in_HSE06_percent": 0}}, "⁷Li": {"I": "3/2", "γ/2π_MHz/T": 16.548, "Q_barn": -0.04, "natural_abundance_percent": 92.41, "tests_on_radicals": {"with s-like spin": {"all_electron_a_in_HSE06_MHz": 385, "VASP's_error_percent": {"HSE06": -5, "r²SCAN": -7, "PBEsol": -4}}}}, "⁶⁹Ga": {"I": "3/2", "γ/2π_MHz/T": 10.248, "Q_barn": 0.171, "natural_abundance_percent": 60.108, "tests_on_radicals": {"with s-like spin": {"all_electron_a_in_HSE06_MHz": 1783, "VASP's_error_percent": {"HSE06": -1, "r²SCAN": -3, "PBEsol": 0}}, "with pure p spin": {"all_electron_a_in_HSE06_MHz": -310, "VASP's_error_percent": {"HSE06": 22, "r²SCAN": 31, "PBEsol": 5}}, "VASP's_error_in_b_in_HSE06_percent": -2}}, "¹⁴N": {"I": "1", "γ/2π_MHz/T": 3.078, "Q_barn": 0.02044, "natural_abundance_percent": 99.632, "tests_on_radicals": {"with s-like spin": {"all_electron_a_in_HSE06_MHz": 127, "VASP's_error_percent": {"HSE06": 2, "r²SCAN": 13, "PBEsol": 5}}, "with pure p spin": {"all_electron_a_in_HSE06_MHz": 26.2, "VASP's_error_percent": {"HSE06": 6, "r²SCAN": 67, "PBEsol": 22}}, "VASP's_error_in_b_in_HSE06_percent": 3}}}, "about_the_shells": "No symmetry was imposed on the runs. The approximate point group has those of the crystal's operations that keep the nearby atoms within 0.07 Å (0.2 Å in a flexible network, if its bonds match), and the main spins and their couplings within 15%, in HSE06 or on a mesh if one was run. Spins and tensors are averaged over it, since the supercell and its k-point often have less symmetry than the defect. Where they split like nuclei by more than that, the group found is too low. A shell is the nuclei of one element that lie about as far from the defect's middle and whose principal values match within about 5% of the largest, by symmetry or by chance. Its values are their mean, and its place, neighbours and axis are those of one of them. Only the defect's own atoms, those with the most spin and the most strongly coupled are given, and none that lies nearly as close to the defect's image in the next cell. The values are for one frozen structure, whose spin can be gathered on fewer atoms than ESR finds. A real centre that hops or tunnels between like distortions shows their average, and one on another of the host's sites may differ.", "approximate_point_group": "Cs", "shells": [{"nucleus": "³³S", "count": 1, "role": "the defect's own", "place_Å": "-0.08 -0.05 1.12", "from_the_nearest_atom_with_the_most_spin_Å": 3.19, "neighbours": "3 Ga at 2.23 to 2.25 Å and 1 Li at 2.25 Å", "spin_on_each_atom": {"HSE06": 0.029, "DD-PBE0": 0.032, "r²SCAN": 0.032, "PBEsol": 0.029, "PBEsol on the mesh": 0.028}, "spin_in_its_sphere_in_HSE06": {"s": 0.003, "p": 0.021}, "isotropic_a_MHz": {"HSE06": 11.1, "DD-PBE0": 10.2, "r²SCAN": 10.3, "PBEsol": 3.56, "PBEsol on the mesh": 2.98}, "axial_b_MHz": {"HSE06": 3.48, "DD-PBE0": 3.75, "r²SCAN": 3.71, "PBEsol": 3.49, "PBEsol on the mesh": 3.06}, "principal_values_in_HSE06_MHz": [18.1, 7.69, 7.55], "axis_of_b_in_HSE06": "0.48 0.28 0.83", "quadrupole_coupling_eQVzz/h_MHz": {"HSE06": 7.89, "DD-PBE0": 8.0, "r²SCAN": 8.18, "PBEsol": 9.16, "PBEsol on the mesh": 9.16}, "η_in_HSE06": 0.24}, {"nucleus": "⁷Li", "count": 1, "role": "the defect's own", "place_Å": "0.08 0.05 -1.12", "from_the_nearest_atom_with_the_most_spin_Å": 2.23, "neighbours": "3 N at 1.91 to 2.23 Å and 1 S at 2.25 Å", "spin_on_each_atom": {"HSE06": 0.029, "DD-PBE0": 0.027, "r²SCAN": 0.023, "PBEsol": 0.02, "PBEsol on the mesh": 0.023}, "spin_in_its_sphere_in_HSE06": {"p": 0.003}, "isotropic_a_MHz": {"HSE06": 1.22, "DD-PBE0": 0.01, "PBEsol": -4.61, "PBEsol on the mesh": -5.29}, "axial_b_MHz": {"HSE06": 3.33, "DD-PBE0": 3.18, "r²SCAN": 3.02, "PBEsol": 2.15, "PBEsol on the mesh": 2.32}, "principal_values_in_HSE06_MHz": [7.87, -2.19, -2.02], "axis_of_b_in_HSE06": "0.86 0.50 0.08", "quadrupole_coupling_eQVzz/h_MHz": {"HSE06": 0.42, "DD-PBE0": 0.41, "r²SCAN": 0.41, "PBEsol": 0.36, "PBEsol on the mesh": 0.36}, "η_in_HSE06": 0.38}, {"nucleus": "⁶⁹Ga", "count": 2, "place_Å": "-1.63 -2.84 -0.59", "from_the_nearest_atom_with_the_most_spin_Å": 1.94, "neighbours": "4 N at 1.93 to 1.94 Å", "spin_on_each_atom": {"HSE06": -0.007, "DD-PBE0": -0.006, "r²SCAN": -0.007, "PBEsol": -0.002, "PBEsol on the mesh": -0.002}, "spin_in_its_sphere_in_HSE06": {"s": -0.006, "p": -0.011, "d": 0.009}, "isotropic_a_MHz": {"HSE06": -101, "DD-PBE0": -97.1, "r²SCAN": -101, "PBEsol": -71.6, "PBEsol on the mesh": -73.2}, "axial_b_MHz": {"HSE06": 0.66, "DD-PBE0": 0.94, "r²SCAN": 1.36, "PBEsol": 1.92, "PBEsol on the mesh": 1.93}, "principal_values_in_HSE06_MHz": [-103, -101, -100.0], "quadrupole_coupling_eQVzz/h_MHz": {"HSE06": 11.5, "DD-PBE0": 11.2, "r²SCAN": 10.3, "PBEsol": 8.94, "PBEsol on the mesh": 9.09}, "η_in_HSE06": 0.7}, {"nucleus": "¹⁴N", "count": 1, "role": "the one with the most spin in HSE06", "place_Å": "-1.84 -1.06 -1.33", "neighbours": "3 Ga at 1.94 to 1.97 Å and 1 Li at 2.23 Å", "spin_on_each_atom": {"HSE06": 0.784, "DD-PBE0": 0.748, "r²SCAN": 0.702, "PBEsol": 0.494, "PBEsol on the mesh": 0.523}, "spin_in_its_sphere_in_HSE06": {"s": 0.02, "p": 0.519}, "isotropic_a_MHz": {"HSE06": 28.3, "DD-PBE0": 25.2, "r²SCAN": 48.3, "PBEsol": 14.5, "PBEsol on the mesh": 15.4}, "core's_part_of_a_in_HSE06_MHz": -37.0, "axial_b_MHz": {"HSE06": 36.6, "DD-PBE0": 35.2, "r²SCAN": 33.4, "PBEsol": 22.8, "PBEsol on the mesh": 24.1}, "principal_values_in_HSE06_MHz": [101, -8.3, -8.22], "axis_of_b_in_HSE06": "0.80 0.46 0.39", "quadrupole_coupling_eQVzz/h_MHz": {"HSE06": 4.36, "DD-PBE0": 4.07, "r²SCAN": 3.58, "PBEsol": 1.7, "PBEsol on the mesh": 1.95}, "η_in_HSE06": 0.05}, {"nucleus": "⁶⁹Ga", "count": 1, "place_Å": "-1.62 -0.94 -3.29", "from_the_nearest_atom_with_the_most_spin_Å": 1.97, "neighbours": "4 N at 1.92 to 1.97 Å", "spin_on_each_atom": {"HSE06": -0.002, "DD-PBE0": -0.002, "r²SCAN": -0.004, "PBEsol": 0.001, "PBEsol on the mesh": 0.001}, "spin_in_its_sphere_in_HSE06": {"s": -0.005, "p": -0.008, "d": 0.011}, "isotropic_a_MHz": {"HSE06": -94.3, "DD-PBE0": -92.0, "r²SCAN": -99.5, "PBEsol": -66.8, "PBEsol on the mesh": -67.0}, "axial_b_MHz": {"HSE06": 3.34, "DD-PBE0": 3.22, "r²SCAN": 2.55, "PBEsol": 2.31, "PBEsol on the mesh": 2.32}, "principal_values_in_HSE06_MHz": [-98.3, -96.9, -87.6], "axis_of_b_in_HSE06": "-0.51 -0.29 0.81", "quadrupole_coupling_eQVzz/h_MHz": {"HSE06": 19.7, "DD-PBE0": 18.9, "r²SCAN": 17.2, "PBEsol": 12.7, "PBEsol on the mesh": 13.3}, "η_in_HSE06": 0.31}, {"nucleus": "⁶⁹Ga", "count": 1, "place_Å": "-4.83 -2.78 -0.61", "from_the_nearest_atom_with_the_most_spin_Å": 3.52, "neighbours": "4 N at 1.94 to 1.95 Å", "spin_on_each_atom": {"HSE06": -0.002, "DD-PBE0": -0.002, "r²SCAN": -0.002, "PBEsol": -0.001, "PBEsol on the mesh": -0.001}, "spin_in_its_sphere_in_HSE06": {"s": -0.001, "p": -0.001}, "isotropic_a_MHz": {"HSE06": -9.52, "DD-PBE0": -10.3, "r²SCAN": -13.4, "PBEsol": -13.3, "PBEsol on the mesh": -13.4}, "axial_b_MHz": {"HSE06": 0.46, "DD-PBE0": 0.47, "r²SCAN": 0.53, "PBEsol": 0.53, "PBEsol on the mesh": 0.49}, "principal_values_in_HSE06_MHz": [-10.1, -9.85, -8.6], "axis_of_b_in_HSE06": "0.85 0.49 -0.18", "quadrupole_coupling_eQVzz/h_MHz": {"HSE06": 1.98, "DD-PBE0": 1.91, "r²SCAN": 1.9, "PBEsol": 1.83, "PBEsol on the mesh": 1.89}, "η_in_HSE06": 0.83}, {"nucleus": "¹⁴N", "count": 2, "place_Å": "-3.24 -3.71 -1.26", "from_the_nearest_atom_with_the_most_spin_Å": 3.0, "neighbours": "4 Ga at 1.94 to 1.96 Å", "spin_on_each_atom": {"HSE06": 0.041, "DD-PBE0": 0.045, "r²SCAN": 0.048, "PBEsol": 0.05, "PBEsol on the mesh": 0.051}, "spin_in_its_sphere_in_HSE06": {"s": 0.002, "p": 0.031}, "isotropic_a_MHz": {"HSE06": 3.58, "DD-PBE0": 3.21, "r²SCAN": 4.29, "PBEsol": 2.35, "PBEsol on the mesh": 2.59}, "core's_part_of_a_in_HSE06_MHz": -2.28, "axial_b_MHz": {"HSE06": 2.37, "DD-PBE0": 2.55, "r²SCAN": 2.73, "PBEsol": 2.64, "PBEsol on the mesh": 2.71}, "principal_values_in_HSE06_MHz": [8.32, 1.21, 1.2], "axis_of_b_in_HSE06": "0.61 0.79 0.08", "quadrupole_coupling_eQVzz/h_MHz": {"HSE06": 0.15, "DD-PBE0": 0.18, "r²SCAN": 0.19, "PBEsol": 0.18, "PBEsol on the mesh": 0.18}, "η_in_HSE06": 0.6}, {"nucleus": "⁶⁹Ga", "count": 2, "place_Å": "-3.22 -3.69 -3.21", "from_the_nearest_atom_with_the_most_spin_Å": 3.51, "neighbours": "4 N at 1.94 to 1.96 Å", "spin_on_each_atom": {"HSE06": -0.001, "DD-PBE0": -0.001, "r²SCAN": -0.001, "PBEsol": -0.001, "PBEsol on the mesh": -0.001}, "spin_in_its_sphere_in_HSE06": {"p": -0.001}, "isotropic_a_MHz": {"HSE06": -4.77, "DD-PBE0": -5.33, "r²SCAN": -7.11, "PBEsol": -8.37, "PBEsol on the mesh": -8.12}, "axial_b_MHz": {"HSE06": 0.39, "DD-PBE0": 0.37, "r²SCAN": 0.38, "PBEsol": 0.27, "PBEsol on the mesh": 0.31}, "principal_values_in_HSE06_MHz": [-5.32, -5.0, -3.98], "axis_of_b_in_HSE06": "0.49 0.76 0.42", "quadrupole_coupling_eQVzz/h_MHz": {"HSE06": 3.86, "DD-PBE0": 3.84, "r²SCAN": 3.78, "PBEsol": 3.27, "PBEsol on the mesh": 3.44}, "η_in_HSE06": 0.42}], "agreement_between_methods": {"about": "Each is against HSE06. The overlap is 1 − Σ|s − s′|/Σ(|s| + |s′|) over all atoms, and is 1 where their spins are the same. The counts and the mean are over the shells above that have a principal value of 5 MHz or more in HSE06, and the mean is of the changes' sizes, in the principal value whose axis lies nearest to that of HSE06's largest.", "DD-PBE0": {"overlap_of_the_atoms'_spins": 0.96, "shells_with_the_same_sign_of_a": "8 of 8", "same_strongest_shell": true, "mean_change_in_the_largest_principal_value_percent": 6}, "r²SCAN": {"overlap_of_the_atoms'_spins": 0.91, "shells_with_the_same_sign_of_a": "7 of 7", "same_strongest_shell": false, "mean_change_in_the_largest_principal_value_percent": 17}, "PBEsol": {"overlap_of_the_atoms'_spins": 0.71, "shells_with_the_same_sign_of_a": "7 of 8", "same_strongest_shell": true, "mean_change_in_the_largest_principal_value_percent": 43}}, "host_crystal": {"space_group": "P6_3mc", "primitive_cell_Å": ["3.1839 0.0000 0.0000", "-1.5920 2.7574 0.0000", "0.0000 0.0000 5.1846"], "supercell_matrix": [[3, -1, 1], [-2, -3, 2], [1, -2, -2]], "nearest_image_Å": 12.6}, "run_times": ["a rough start in PBEsol or PBEsol+U, an HSE06 relaxation, and the couplings in HSE06 and then in the three other methods, and in PBEsol on a mesh, in VASP (156 atoms): 7,101 s on 32 vCPUs (Intel Xeon)."]}